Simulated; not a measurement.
{"step": "SiCl3* → SiCl2* + Cl*", "face": "CsCl-type RuSi(110)", "about": "Part of a network of reactions for the thermal atomic layer deposition of RuSi on itself. The slab was cut from the crystal at rev-vdW-DF2's lattice (a = 2.931 Å), and is 6.3 Å thick, with its lowest 50% of atoms held and Ru and Si outermost. In rev-vdW-DF2 it had the lowest surface energy of 8 endings of 5 low-index faces that aren't polar, each in its smallest cell, at chemical potentials midway between those of the film's equilibria with its two neighbouring solids. In rev-vdW-DF2's tests of this slab with Cl, CO and an adatom, a finer k-mesh than the energies' moved an energy of adsorption by up to 0.03 eV (1.5%), a wider cell (where the site was the same) by 0.02 eV (1.1%), and more held layers by 0.04 eV (2.2%), where the percentages are of those energies' mean size. The film is taken to be this form of the crystal, though it may grow in another, or be amorphous.", "method": "Plane-wave PAW DFT in our DFT code. rev-vdW-DF2 made the structures and vibrations, from starts that learned potentials proposed, and r²SCAN+rVV10, optB88-vdW and RPBE are single points on those structures. optB88-vdW is close kin to rev-vdW-DF2, so their agreement shows little, and RPBE has no dispersion, so it binds large fragments too weakly. A star marks what is adsorbed. Each fragment is alone in its cell on a clean face, where a film that grows is crowded and rough. Energies are electronic, with no zero-point energy unless they say so. The slab is Ru32Si32, with its lowest 32 atoms held, in a cell of 0.97 nm² by 22.5 Å, with a dipole correction. Its k-mesh is 2×2 shifted for structures and 3×3 for energies, which are extrapolated from a Gaussian smearing of 0.2 eV. Each energy had a search for lower electronic states. rev-vdW-DF2's also tested for a magnet, and the other methods have spin only where it found one. Wavenumbers are with the slab held still, so by the reduced mass the stretch of a bond to one of its atoms is too low, by up to about half where that atom is much the lighter. Reactants and products are each at their lowest found, and apart, from runs that aren't among those timed here. Atoms count as bonded within 1.22 times the sum of their covalent radii plus 0.1 Å, and hollows of different stacking aren't told apart.", "search": "The learned potential PET-MAD began 18 scans and 40 guesses with the bonds half made, and refined the lowest, which it also tried at 24 other places. Another learned potential climbed from 32 copies of the lowest tops. DFT tried 3 of the lowest paths, and a lower one may exist. Moves between sites and conformers are taken to be faster than the step. One calculator jumped between all these structures, which is the likely cause of any warning on its trajectory's energy.", "known_errors": ["Against 15 barriers of small molecules on Ru, Rh, Ir and NiAl, derived from measurements (three are those of functionals that match molecular beams, one of them RPBE), the mean absolute error was 0.41 eV (46% of the mean size) in rev-vdW-DF2, 0.50 (55%) in r²SCAN+rVV10, 0.35 (39%) in optB88-vdW and 0.16 (18%) in RPBE. On average rev-vdW-DF2 put the 7 from the gas 0.56 eV (77%) too low, the 5 splittings on the surface 0.29 eV (31%) too low and the 3 recombinations 0.28 eV (22%) too high. In rev-vdW-DF2, 29 differences between them of over 0.2 eV (0.87 on average) were 58% off, and 86% had the right sign. So rev-vdW-DF2 missed our pass mark (0.2 eV and 25%, with differences under 50% off and 85% right in sign). RPBE met it. Trends between faces are barely tested. No measured case had a halogen, a precursor or a large ligand, or was on Mo or a silicide.", "A random 162 steps were searched again on PET-MAD alone, about three times as hard and from another seed. In rev-vdW-DF2 its top was over 0.1 eV lower (about 14% of a typical barrier) in 24, and that much higher in 11. Only 10 of the lower ones were converged saddles that lead to the products, and those were at most 0.5 eV lower.", "As a test of the program alone, VASP made r²SCAN+rVV10 single points on the same structures for 1099 steps of smaller fragments without spin. Its barriers differed from our DFT code's by a mean 0.004 eV (0.6% of their mean size), and by at most 0.03."], "outcome": "The top is a saddle that was converged on DFT's forces, with a negative curvature along its mode. DFT relaxations from its two sides gave the structures before and after it. Those could stop at 0.05 eV/Å, so either may be a shelf and no true minimum. The saddle's mode hardly changes the reacting Si–Cl distance, so it's mainly another motion, such as a turn, a slide or an approach to the slab.", "top_above_the_reactants_eV": {"rev-vdW-DF2": 0.8, "r²SCAN+rVV10": 0.9, "optB88-vdW": 0.8, "RPBE": 0.81, "range": "0.10 eV, 12% of their mean size (0.10 eV without RPBE)"}, "reaction_energy_eV": {"rev-vdW-DF2": 0.38, "r²SCAN+rVV10": 0.47, "optB88-vdW": 0.44, "RPBE": 0.43, "range": "0.09 eV, 21% of their mean size (0.09 eV without RPBE)", "signs": "agree"}, "rates": {"about": "By transition-state theory, at kT/h over the highest in free energy of the top and the two sides, with no tunnelling, diffusion or count of equivalent paths. Where two fragments meet, a constant is per site, and is to be multiplied by both coverages. The adsorbate's atoms vibrate harmonically on a rigid slab, with imaginary modes and those under 50 cm⁻¹ raised to that, which understates the entropy of what is loosely bound.", "°C": [200, 300, 400], "forward": {"rev-vdW-DF2_zero_point_change_to_the_top_eV": -0.02, "rev-vdW-DF2_prefactor_over_the_top_at_300_°C_per_s": "1.1e+13", "log10_rate_constant_per_s": {"rev-vdW-DF2": [4.7, 6.2, 7.2], "r²SCAN+rVV10": [3.7, 5.3, 6.5], "optB88-vdW": [4.7, 6.2, 7.3], "RPBE": [4.7, 6.1, 7.2], "range": [1.0, 0.9, 0.8], "range_without_RPBE": [1.0, 0.9, 0.8]}}, "backward": {"rev-vdW-DF2_zero_point_change_to_the_top_eV": 0.0, "rev-vdW-DF2_prefactor_over_the_top_at_300_°C_per_s": "2.6e+12", "log10_rate_constant_per_s": {"rev-vdW-DF2": [7.9, 8.7, 9.3], "r²SCAN+rVV10": [7.9, 8.7, 9.2], "optB88-vdW": [8.6, 9.3, 9.7], "RPBE": [8.4, 9.1, 9.6], "range": [0.7, 0.6, 0.5], "range_without_RPBE": [0.7, 0.6, 0.5]}}}, "in_rev-vdW-DF2": {"apart": {"SiCl3*": "Cl to 1 Ru; Si to 1 Ru", "Cl*": "Cl to 2 Ru", "SiCl2*": "Si to 2 Ru and 2 Si"}, "along_the_path": {"before": {"eV_against_the_top_on_the_structures_mesh": -0.48, "parting_Si2–Cl4_Å": 2.3, "bonded": "Si to 1 Ru; Cl to 1 Ru"}, "top": {"eV_against_the_top_on_the_structures_mesh": 0.0, "parting_Si2–Cl4_Å": 4.38, "bonded": "Si to 1 Ru; Cl to 1 Ru"}, "after": {"eV_against_the_top_on_the_structures_mesh": -0.44, "parting_Si2–Cl4_Å": 4.57, "bonded": "Si to 2 Ru and 2 Si; Cl to 2 Ru and 1 Si"}}, "at_the_top": {"bonds_to_the_slab_Å": {"Si2–Ru(s)": [2.27], "Cl4–Ru(s)": [2.38]}, "own_bonds_Å": {"Cl1–Si2": 2.06, "Si2–Cl3": 2.06}, "bader_charge_e": -0.25, "bader_charges_e": {"Cl1": -0.72, "Si2": 1.68, "Cl3": -0.71, "Cl4": -0.51}, "work_function_eV": {"clean": 5.14, "with_it": 5.48}, "d_band_centre_of_the_bonded_atoms_when_clean_eV": -1.33, "largest_move_of_a_slab_atom_Å": 0.13, "wavenumbers_cm-1": "24i 26 38 48 64 112 139 156 254 263 522 547", "structure_Å": "Cl1 0.00 0.00 3.45; Si2 -0.90 1.32 2.14; Cl3 -1.19 2.99 3.31; Cl4 -4.86 3.18 2.31; Ru(s) -1.45 0.95 -0.03; Ru(s) -4.81 3.29 -0.07"}}, "run_times": ["a search for a fragment's poses with the learned potential PET-MAD (68 atoms): 112 s on 16 vCPUs (AMD EPYC).", "a search for a step's saddles with the learned potential PET-MAD (68 atoms): 735 s on 16 vCPUs (AMD EPYC).", "rev-vdW-DF2 search for a saddle and its ends in our DFT code, with the learned potential PET-MAD choosing the steps, 2 runs (68 atoms): 149 to 684 s each on 16 vCPUs (AMD EPYC).", "rev-vdW-DF2 relaxation of a slab in our DFT code (64 atoms): 22 s on 16 vCPUs (AMD EPYC).", "rev-vdW-DF2 single point on a slab in our DFT code, with a search for lower electronic states, 3 runs (64 to 68 atoms): 13 to 240 s each on 16 vCPUs (AMD EPYC).", "r²SCAN+rVV10 single point on a slab in our DFT code, with a search for lower electronic states, 2 runs (64 to 68 atoms): 57 to 120 s each on 16 vCPUs (AMD EPYC).", "optB88-vdW single point on a slab in our DFT code, with a search for lower electronic states, 2 runs (64 to 68 atoms): 25 to 38 s each on 16 vCPUs (AMD EPYC, Intel Xeon).", "RPBE single point on a slab in our DFT code, with a search for lower electronic states, 2 runs (64 to 68 atoms): 15 to 36 s each on 16 vCPUs (AMD EPYC).", "searches for saddles and their ends with a learned potential, and not DFT (68 atoms): 24 s on one shared H100.", "rev-vdW-DF2 force constants of an adsorbate by finite differences in our DFT code (68 atoms): 292 s on 16 vCPUs (AMD EPYC)."]}